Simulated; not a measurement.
{"material": "amorphous Hf₅₄Sc₄₆ oxynitride with 50% N", "nominal_atomic_percent": {"Hf": 22.35, "N": 29.3, "O": 29.3, "Sc": 19.04}, "how_its_cells_were_made": "The learned potential PET-MAD-S 1.6 cooled 6 melts of about 99 atoms (starting temperature 4200 to 4500 K) at 93 to 860 K/ps, with its pressure corrected to DFT's, to 45% of their starting temperature, and then to 300 K in a few ps. VASP, in r²SCAN+rVV10 without spin, then relaxed each glass's atoms and volume at 0 K. Springs kept the hot anions from pairing. So fast a quench leaves more disorder than a real glass has, and the composition may really crystallise or unmix.", "cell": "Number 5 of 6. One cell's values scatter about the glass's.", "atoms_in_the_cell": {"Hf": 22, "N": 29, "O": 29, "Sc": 19}, "structure": {"method": "A learned potential's quench, last relaxed in r²SCAN+rVV10 by our DFT code.", "cubic_cell_side_angstrom": 10.861, "positions_angstrom": {"Hf": [[4.21, 1.47, 5.82], [5.79, 7.96, 1.06], [10.66, 3.98, 8.6], [1.15, 9.87, 7.83], [3.99, 3.55, 3.34], [3.8, 9.12, 6.37], [0.58, 10.13, 1.77], [6.28, 8.57, 4.28], [8.67, 10.74, 4.44], [4.88, 3.54, 8.25], [7.59, 5.04, 8.14], [2.26, 1.77, 8.38], [7.01, 2.99, 5.82], [8.13, 10.35, 1.42], [3.21, 1.63, 0.59], [2.45, 4.68, 10.59], [0.78, 8.72, 4.68], [9.58, 1.35, 7.51], [6.68, 10.82, 6.95], [8.29, 6.83, 10.57], [4.73, 7.13, 8.85], [9.68, 3.24, 3.17]], "N": [[7.44, 10.84, 8.72], [2.58, 0.31, 6.61], [10.01, 10.17, 7.74], [9.51, 2.25, 9.35], [1.42, 3.06, 9.9], [5.97, 4.57, 6.83], [5.68, 1.74, 7.28], [1.73, 0.18, 9.47], [1.08, 7.52, 3.08], [8.1, 1.15, 5.99], [9.04, 5.02, 9.71], [4.98, 7.67, 5.52], [9.95, 10.62, 0.4], [10.1, 5.28, 3.39], [3.53, 3.77, 1.28], [7.46, 8.84, 0.26], [1.87, 8.4, 6.29], [2.06, 10.17, 3.48], [6.86, 10.32, 3.13], [4.13, 1.95, 9.64], [2.68, 4.87, 4.39], [1.56, 8.23, 8.93], [4.45, 9.08, 8.26], [0.52, 2.32, 7.22], [10.02, 7.57, 5.22], [6.57, 3.5, 9.59], [4.16, 7.65, 10.78], [5.57, 2.49, 4.45], [6.65, 6.12, 0.99]], "O": [[6.66, 6.69, 9.05], [1.37, 1.11, 1.42], [8.6, 1.44, 3.17], [9.96, 2.98, 1.23], [3.76, 10.46, 0.85], [9.81, 7.14, 0.97], [4.48, 1.55, 2.25], [7.53, 7.24, 3.47], [0.3, 2.66, 4.31], [0.41, 5.08, 6.71], [1.02, 5.62, 9.27], [3.27, 3.12, 6.96], [10.6, 10.57, 5.08], [8.34, 6.4, 6.86], [1.77, 6.09, 1.0], [9.45, 7.84, 9.17], [4.66, 8.45, 2.73], [1.54, 8.82, 0.64], [4.2, 5.0, 9.65], [8.09, 4.03, 4.39], [9.69, 9.55, 2.85], [5.0, 10.46, 5.27], [7.13, 1.11, 0.66], [8.81, 3.75, 7.07], [3.52, 6.18, 7.43], [6.91, 3.56, 1.74], [7.64, 9.31, 5.71], [2.85, 2.18, 4.45], [5.26, 5.15, 3.68]], "Sc": [[9.0, 9.81, 9.55], [5.56, 4.43, 0.37], [7.05, 5.28, 2.96], [9.56, 5.48, 5.55], [2.73, 7.78, 1.84], [6.2, 1.32, 9.7], [0.04, 1.61, 10.76], [9.06, 8.24, 6.87], [1.24, 5.52, 2.97], [6.52, 1.72, 2.66], [1.37, 0.85, 4.81], [4.03, 10.49, 2.86], [4.47, 5.74, 5.57], [3.07, 9.43, 10.02], [8.38, 3.3, 10.76], [1.62, 6.71, 7.5], [9.66, 7.31, 3.0], [0.48, 7.29, 10.38], [1.59, 3.65, 5.7]]}}, "density": {"method": "The volume that VASP's r²SCAN+rVV10 gave after the learned potential's quench.", "known_error": "It was 4% from the measured density (root mean square) in 45 oxide glasses and dense films.", "g_per_cm3": 7.33}, "thermal_conductivity": {"method": "Calculated by the harmonic theory of Allen and Feldman, in r²SCAN+rVV10 without spin, by our plane-wave PAW DFT code. That relaxed the cell's atoms again at its volume, to 0.003 eV/Å, and found its force constants by perturbation theory, at 500 eV and Γ. They were interpolated to 4×4×4 wavevectors, with the long-ranged forces of the Born charges. A mode's diffusivity sums its couplings to the others by the heat flux, and we gave that sum's delta function a Gaussian's standard deviation of 1.2 meV, which is four spacings of the lower half of the modes. The modes have Bose–Einstein statistics, and the structure is frozen at every temperature. Anharmonicity, the long free paths of sound waves, any electrons' heat and a film's interfaces are left out.", "known_error": "It usually reads low, and it failed its check on films. For about 55 bulk oxide glasses at room temperature, it gave a median 0.8 of the measured value, and 0.65 to 1.1 for eight in ten. About a quarter of those were measured as diffusivities, which we multiplied by our own heat capacities. For 19 oxide and nitride films the median was 0.8 too, but that range was 0.5 to 1.6, and it predicted the changes between one laboratory's films no better than assuming none. In–Zn and In–Ga–Zn oxides read 0.45 to 0.75, and no oxide of Hf or Zr could be checked. Other temperatures are nearly unchecked, and the cold values can be much lower still, as Si₃N₄'s was at 100 K.", "at_300_k_w_per_m_k": 0.841, "along_x_y_and_z_at_300_k_w_per_m_k": [0.808, 0.84, 0.874], "by_temperature_w_per_m_k": {"100 K": 0.41, "150 K": 0.57, "200 K": 0.691, "250 K": 0.778, "300 K": 0.841, "400 K": 0.918, "500 K": 0.961, "600 K": 0.987}}, "dielectric_response": {"method": "Perturbation theory in r²SCAN+rVV10 by our DFT code, on a shifted 2×2×2 mesh, with the ions' part from the harmonic modes at Γ. One soft mode can dominate that part in a cell.", "known_error": "These weren't themselves checked against measurements. In 356 oxide cells both constants were a median 2% above those of a method in VASP, whose static constant erred by about 25% against measured oxides. That one was 1.6 to 1.8 times too high for five of nine films with much La or Zr, and only 0.4 to 0.6 of the four highest measured constants, those of Nb₂O₅, SrTa₂O₆, LaLuO₃ and a bismuth borate.", "electronic_dielectric_constant": 5.89, "static_dielectric_constant": 23.3, "mean_born_charges_e": {"Hf": 4.7, "N": -3.33, "O": -2.71, "Sc": 3.79}}, "notes_on_the_results": {"remarks": ["2 of the 6 melts showed Bragg peaks at first, and ended amorphous only when cooled again, faster."]}, "run_times": ["r²SCAN+rVV10 relaxation, perturbation theory with a field and Allen–Feldman sums in our DFT code (99 atoms): 615 s on 16 vCPUs (AMD EPYC)."]}